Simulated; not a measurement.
{"formula": "K2MgPd3F12", "space_group": "C2/m", "property": "orbital make-up of the electronic states", "method": {"name": "r²SCAN, with Löwdin's projections of the states", "program": "our DFT code", "known_error": "In our tests on 61 crystals, our DFT code and VASP agreed within 0.05 eV on a centre and 1 point on a share nine times in ten, but another choice of orbitals often changes a share by 10 to 60% of itself, and typically moves a centre by 0.1 eV, or by 0.3 for an early metal's d and 0.7 for a metal's p."}, "notes": ["Our DFT code projects the states on free atoms' orbitals, made orthogonal by Löwdin's method, and our own script averages over energy, so counts and shares are approximate.", "A shell's centre is the mean energy of the middle 80% of its filled states, over all its element's atoms, and its marks are the means around their 10% and 90% points. Its count includes its share of the bonds, so a formally empty shell has one too.", "What a shell has below the lowest energy that is counted, as in the 2s bands of N, O and F, is left out, so its count can be short.", "Energies are from the Fermi level, and states are counted down to −12 eV, or −17 for K 3p. A shell may have gaps between its marks, so its centre is a mean and needn't be a level. Weight in a distant band can pull a mark far out, and the centre too.", "Densities of states are of both spins, and are converged to about 5%, except beside narrow peaks and in dips. Those at the Fermi level are averaged over about 0.1 eV, so beside a steep edge they take in its tail.", "The empty d shell of K isn't projected on, though those of Ca, Sr and Ba are. So the other atoms' figures take in part of that weight, and can read up to about a fifth higher than they would beside one of those three.", "The rest of the states lies in shells that aren't named, such as most elements' outer s, or in no orbital, as between the atoms. Most metals' empty p shells aren't projected on, so their neighbours' counts and shares take in part of that weight.", "The remaining notes are on the crystal's structure and ground state.", "Without a U, r²SCAN can turn an insulating oxide or halide with moments into a metal.", "r²SCAN can give a metal moments that are too large, or that the real one lacks, and can choose the wrong order."], "caution": "The crystal's structure or ground state is in some doubt; see the notes after the results.", "structure": {"cell": {"a": 12.742, "b": 7.479, "c": 7.426, "beta": 121.97}, "sites": [["K", "4i", 0.328, 0, 0.6686], ["Mg", "2a", 0, 0, 0], ["Pd", "2c", 0, 0, 0.5], ["Pd", "4e", 0.25, 0.25, 0], ["F", "4i", 0.0577, 0, 0.3071], ["F", "4i", 0.3244, 0, 0.0578], ["F", "8j", 0.1224, 0.1914, 0.0779], ["F", "8j", 0.137, 0.1891, 0.6667]], "relaxed_in": "r²SCAN", "starting_structure": "a calculated one from the Alexandria database"}, "values": {"filled_shells": {"K 3p": {"electrons_per_atom": 6.0, "centre_eV": -12.84, "lower_mark_eV": -12.9, "upper_mark_eV": -12.8}, "Pd 4d": {"electrons_per_atom": 8.0, "centre_eV": -3.05, "lower_mark_eV": -6.4, "upper_mark_eV": -1.0}, "F 2p": {"electrons_per_atom": 5.7, "centre_eV": -4.47, "lower_mark_eV": -6.3, "upper_mark_eV": -2.5}}, "states_at_the_fermi_level_per_eV_per_atom": 0.06, "mean_states_per_eV_per_atom_in_ranges_from_the_fermi_level": {"−1.5 to 0 eV": 0.29, "−0.3 to 0 eV": 0.16, "0 to 0.3 eV": 0.062, "0 to 1.5 eV": 0.18}, "shares_at_the_fermi_level_percent": {"Pd 4d": 56, "F 2p": 39, "the rest": 4}, "states_at_the_fermi_level_per_eV_per_atom_of_its_element": {"Pd 4d": 0.2, "F 2p": 0.036}}, "ground_state": {"method": "r²SCAN", "program": "our DFT code", "energy_above_hull_meV_per_atom": 73, "magnetic_order": "antiferromagnetic", "kind_of_order_is_decided_in_this_method": false}, "notes_on_the_results": {"notes": ["Within 1.5 eV of the Fermi level the density of states, per eV and atom and averaged over about 0.1 eV, is highest (0.92) at −1.45 eV. It stays above half of that from −2.18 to −1.32 eV, which reaches beyond those 1.5 eV. Within 1.5 eV of the Fermi level it is lowest (0.033) at +0.80 eV.", "The remaining notes are on the crystal's structure and ground state.", "The crystal's relaxation began in space group R-3m with 18 atoms in the primitive cell, and didn't keep that symmetry.", "The magnetic order is undecided, since the lowest states are too close to rank with confidence.", "Against the structure on which the magnetic orders were first compared, the lowest one's relaxation strains the crystal by up to 3.2% and shifts atoms by up to 0.13 Å."]}, "run_times": {"this_property": ["Our DFT code, r²SCAN single point with density of states (36 atoms, 6×6×6 k-mesh, 10×10×10 k-mesh for the density of states, spin-polarised): 2.8 min on 16 vCPUs (AMD EPYC)."]}}